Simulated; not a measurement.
{"formula": "Pb0.378Mg0.622Se", "space_group": "Fm-3m", "property": "random alloy", "of": {"alloy": "Pb1-xMgxSe", "x": 0.622}, "method": {"name": "r²SCAN+rVV10 on a special quasirandom cell of 90 atoms, at 0 K and without the entropy of mixing; the gap is HSE06's without spin–orbit coupling, self-consistent on one k-point, plus what a dense mesh adds in the end members, and with degenerate band edges averaged", "program": "The DFT code, and icet 4.0 for the arrangement", "known_error": "In our tests on seven alloys with a gap and no moments, whose interaction parameters were between 0 and 0.25 eV, those lay 0.03 eV from measured or fitted values on average, usually above."}, "notes": ["The distances are means over each shared site's 6 nearest atoms.", "The formation energy is relative to hcp Mg, fcc Pb and trigonal Se."], "values": {"band_gap_eV": null, "end_members_gaps_in_this_structure_eV": {"PbSe": 0.72, "MgSe": 2.67}, "mixing_energy_meV_per_atom": 64.2, "interaction_parameter_eV_per_shared_site": 0.546, "formation_energy_eV_per_atom": -1.105, "density_g_per_cm3": 6.02, "volume_Å3_per_atom": 23.76, "volume_above_vegards_law_percent": 1.9, "mean_nearest_neighbour_distances_Å": {"Pb–Se": 3.0, "Mg–Se": 2.81}}, "structure": {"cell": {"a": 5.75}, "sites": [[{"Pb": 0.378, "Mg": 0.622}, "4a", 0, 0, 0], ["Se", "4b", 0.5, 0.5, 0.5]], "relaxed_in": "r²SCAN+rVV10", "starting_structure": "one between the relaxed PbSe and MgSe, both begun in the structure of PbSe, which is a measured one from the Crystallography Open Database"}, "ground_state": {"method": "r²SCAN+rVV10", "program": "dft", "energy_above_hull_meV_per_atom": 64}, "notes_on_the_results": {"notes": ["Its gap in HSE06 has no value. Taken as they stand, this cell's levels give 2.25 eV, but that is 0.3 eV above the line between the end members' gaps, and so small a cell probably lacks the clusters that would narrow it.", "The structure is the supercell's average, in PbSe's symmetry, and the atoms lie up to 0.40 Å from its sites. A learned potential took the relaxation's first steps, and DFT finished it."]}, "run_times": {"this_property": ["r²SCAN+rVV10 single point, 4 runs (2 atoms): from 3 s (6×6×6 k-mesh, spin-polarised) to 8 s (360 k-points) on 4 vCPUs (AMD EPYC), summing to 17 s.", "r²SCAN+rVV10 relaxation (2 atoms, 7×7×7 k-mesh, 4 steps): 10 s on 4 vCPUs (AMD EPYC 7R43).", "r²SCAN+rVV10 single point with band energies, 3 runs (2 atoms): from 3 s (7×7×7 k-mesh, bands at 73 k-points) to 5 s (45 k-points, bands at 3 k-points) on 4 vCPUs, summing to 11 s.", "r²SCAN+rVV10+SOC single point with band energies, 2 runs (2 atoms): 4 s (6×6×6 k-mesh, bands at 6 k-points) and 8 s (45 k-points, bands at 3 k-points) on 4 vCPUs (AMD EPYC).", "r²SCAN+rVV10+SOC single point with density of states (2 atoms, 13×13×13 k-mesh): 9 s on 4 vCPUs (AMD EPYC).", "The learned potential PET-MAD, first guess at the structure, which DFT may not use (2 atoms): 12 s on 4 vCPUs (AMD EPYC).", "r²SCAN+rVV10 single point, 4 runs (2 atoms): from 4 s (6×6×6 k-mesh, spin-polarised) to 9 s (360 k-points) on 4 vCPUs (Intel Xeon), summing to 27 s.", "r²SCAN+rVV10 relaxation, 3 runs (2 atoms): from 5 s (5×5×5 k-mesh, 2 steps) to 6 s (5×5×5 k-mesh, 5 steps) on 4 vCPUs (Intel Xeon), summing to 17 s.", "r²SCAN+rVV10 relaxation (90 atoms, 2×2×2 k-mesh, 6 steps): 6.1 min on 16 vCPUs (Intel Xeon).", "r²SCAN+rVV10 single point with band energies, 6 runs (2 atoms): from 4 s (6×6×6 k-mesh, bands at 18 k-points) to 6 s (45 k-points, bands at 3 k-points) on 4 vCPUs (Intel Xeon), summing to 30 s.", "r²SCAN+rVV10 single point with band energies (90 atoms, 1 k-point, bands at 7 k-points): 66 s on 16 vCPUs (Intel Xeon).", "The learned potential PET-MAD, relaxations of the shaken end members, with the choice of their supercell (90 atoms): 51 s on 4 vCPUs (AMD EPYC).", "HSE06 single point with band energies, 2 runs (2 atoms, bands at 3 k-points): 10 s (6×6×6 k-mesh) and 11 s (45 k-points) on 16 vCPUs (AMD EPYC).", "HSE06 single point with band energies, 2 runs (2 atoms, bands at 3 k-points): 3 s (6×6×6 k-mesh) and 4 s (45 k-points) on 16 vCPUs (AMD EPYC).", "icet and the learned potential PET-MAD, search for a special quasirandom structure, and its relaxation to start DFT from (90 atoms): 80 s on 4 vCPUs (AMD EPYC).", "r²SCAN+rVV10+SOC single point with band energies (2 atoms, 45 k-points, bands at 3 k-points): 8 s on 4 vCPUs (Intel Xeon).", "r²SCAN+rVV10+SOC single point with band energies (90 atoms, 1 k-point, bands at 1 k-point): 49 s on 16 vCPUs (AMD EPYC).", "HSE06 single point with unfolded bands (90 atoms, 1 k-point, bands at 2 k-points): 26 min on 32 vCPUs (Intel Xeon).", "Together these used 17 vCPU-hours.", "Of these, the runs added for a random alloy's supercell (methods run: r²SCAN+rVV10, a learned potential, HSE06, r²SCAN+rVV10+SOC) used 17 vCPU-hours.", "A calculation may also rest on runs that weren't added for it.", "Its runs, timed or not, include those on its pure end members."]}}